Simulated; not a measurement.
{"defect": "a vacancy of O", "place": "1.9 Å into the amorphous HfO₂ from interface 1, amorphous HfO₂ under amorphous Al₂O₃", "stack": "amorphous HfO₂ on amorphous Al₂O₃", "series": ["the vacancy at site 48 in a stack of amorphous HfO₂ on amorphous Al₂O₃, and in stacks made from the same glass, by the share of Zr among Hf and Zr", "the O vacancy in a stack of amorphous HfO₂ on amorphous Al₂O₃, by its depth at interface 1, amorphous HfO₂ under amorphous Al₂O₃"], "model": "The clean cell has 250 atoms and is 11.0 × 11.0 Å in the plane. It repeats 12 Å of amorphous HfO₂ and 11 Å of amorphous Al₂O₃, with no vacuum. The periodic stack has 12 Å of amorphous HfO₂ and 11 Å of amorphous Al₂O₃, with two abrupt interfaces and no hydrogen. Both glasses were melted and quenched together, with walls to keep their cations from mixing, on the learned potential NEP89, and then annealed on the learned potential PET-MAD, while a restraint kept the layers from polarising along the normal. This one was chosen from 8 that r²SCAN relaxed, by their energies, gaps, built-in fields and odd coordinations. r²SCAN aged it by keeping whichever of 210 local disturbances lowered it, and relaxed its atoms and its period at a fixed area. It is one model of many possible local structures.", "method": "Plane-wave PAW DFT in our DFT code, with waves that fade out about a cutoff of 510 eV and end at 561, the one k-point (¼, ¼, ¼) and 0.01 eV of Gaussian smearing. The meta-GGA r²SCAN and the screened hybrid HSE06 each relaxed all the atoms, at a fixed lattice. The learned potential PET-MAD, which knows no charge, relaxed 34 starts near this site and proposed 2 forms. Rough neutral single points, and then the relaxed states' orbitals, suggested which charges could be stable with the Fermi level between about -0.2 and 5.6 eV on HSE06's scale below. No charge past ±4 was tried, nor past ±2 in a cell that differs from the clean one only by an O atom or an added H. r²SCAN relaxed the likeliest forms, and some that were built by rule, with the charge +2, +1, 0, −1 or −2. In each charge that it held, it also relaxed any new form among the lowest two that another learned potential found from those forms and 32 or more distortions. That search had two rounds, whose starts and forms are counted together, repeats included. The second had more and other distortions, and handed up to twice as many forms to r²SCAN. HSE06 relaxed the lowest of them and further starts, with the charge +2, +1, 0, −1 or −2. Each charge's lowest state was then solved again, in every functional, with a free spin and a search for lower electronic states. A charge counts only if it stays at the defect. Its periodic images are removed by this study's own solution of Komsa and Pasquarello's model, with a Gaussian charge and a fitted dipole between layers of calculated permittivity, lined up at the far atoms. As a check, HSE06 relaxed each state again in a cell of twice the area, without that search. A layer's band edges are calculated apart, in the same functional on a k-mesh, and lined up by the potential at its inner atoms. They are the bulk material's, and lack a thin layer's confinement, though a monolayer's are those of the lone sheet. A crystal's have r²SCAN's shift from spin–orbit coupling, which nothing else has, and a glass's lie in the tails of its bands. No energy has vibrations or temperature.", "known_errors": "Against 10 measured levels of dangling bonds at Si and SiC under SiO₂, HSE06 was 0.58 eV off on average (28% of the gap). That failed our check, as it did no better between like cases than predicting no change. On Si its +1/0 levels were on average 0.31 eV too low (28%), and its 0/−1 levels 0.13 eV too high (12%). On SiC those of a C adatom over a second-layer C, which may not be the measured centre, were 2.01 eV too high (62%). Against 46 measured levels of main-group defects in bulk crystals, placed in the middle of such stacks' channels, HSE06 gave a value for 43, and was 0.13 eV off on average (7% of the gap). That missed our marks, but beat predicting no change between like cases. Against 24 measured levels of transition metals placed likewise, HSE06 was 0.18 eV off on average (13% of the gap). That passed our check. Against 9 measured levels in insulators, which are less surely assigned, HSE06 gave a value for 7, and was 0.54 eV off on average (8% of the insulator's calculated gap), mostly too low. That missed our marks, but beat predicting no change between like cases. Against 36 measured valence offsets at insulators, HSE06 was 0.73 eV off on average (36% of their size), mostly too low. That missed our marks, but beat predicting no change between like cases. HSE06's isotropic hyperfine couplings were a median of 22% from 9 measured ones. That missed our marks, but beat predicting no change between like cases. This stack's HSE06 barrier for electrons from amorphous HfO₂ into amorphous Al₂O₃, as a mean over its interfaces, is 0.35 eV (126%) under the difference of their measured barriers on Si, and has the opposite sign, so which side's band edge is the higher is probably wrong here. A 4×4 k-mesh moved r²SCAN's formation energies of seven defects by up to 0.03 eV (about 1%) in a stack on Si that is 12 Å wide, and a Si vacancy's by 0.18 eV (about 5%) in one of 11 Å. The search for forms had one round unless the method says two, and it can miss a lower one, above all in a glass. After one round, a harder search put some charge over 0.1 eV lower in r²SCAN in 18 of 70 random defects, by 0.55 eV on average (19% of those formation energies) and up to 1.3. After two, a third round did so in 8 of 50 others, by 0.47 eV on average (23% of those formation energies) and up to 1.0. A state with fewer than two unpaired electrons had our DFT code's light search for lower electronic states, and its standard one lowered none of 180 such states. In 139 defects, VASP's r²SCAN levels on the same structures differed by 0.02 eV on average (0.8% of the first layer's HSE06 gap).", "notes": ["In HSE06's charge +2 every held start rebonded, so that the defect left the site at which it was made, or spread into the glass. A level to a charge that stayed includes that rearrangement, which needn't be undone when the carrier returns.", "No vacancy was annealed. An ionic glass can close up around an ionised one, so charge +2 may reach lower forms, which would raise its levels. In two bulk cells of amorphous IGZO, anneals gained 0.5 to 0.9 eV, though much of that may have been the glass's own ageing.", "A level within about 1 eV of an edge of amorphous HfO₂ may be that of a carrier which the glass traps by itself, beside the defect.", "In HSE06 the conduction band of amorphous Al₂O₃ reaches into the gap of amorphous HfO₂, to 5.28 eV, so a level or a Fermi level over that lies in that band.", "At a level outside the gap of amorphous HfO₂, one of the two charges would in time give its carrier to those bands. It stays at the defect here, since this thin cell's gap is wider or its own atoms hold it."], "conventions": "Edges, levels and orbitals count from each functional's own valence edge of amorphous HfO₂, where that layer comes nearest to the defect. A formation energy has the Fermi level there, and exchanges atoms with O₂ molecules. Atoms keep their numbers in the clean stack. The near atoms' places count from the defect's centre, with z across the layers. Each is at its periodic image nearest that, so a bond may cross the cell's edge. An IAO charge is an atom's charge in our DFT code's intrinsic atomic orbitals. A distortion includes any shift of whole layers against each other, which so small a cell can exaggerate.", "the_site_in_the_clean_stack_in_HSE06": {"atoms": [{"atom": "O48", "bonds_angstrom": ["Hf 2.008", "Hf 2.134", "Hf 2.184"], "bond_angles_degrees": [97.4, 104.2, 124.6], "iao_charge": -0.78}], "distances_between_its_neighbours_angstrom": [3.15, 3.41, 3.67]}, "band_edges_eV": {"HSE06": {"amorphous HfO₂": {"valence": 0.0, "conduction": 5.55}, "amorphous Al₂O₃": {"valence": -0.16, "conduction": 5.28}}, "HISS": {"amorphous HfO₂": {"valence": 0.0, "conduction": 6.36}, "amorphous Al₂O₃": {"valence": -0.24, "conduction": 6.27}}, "TASK": {"amorphous HfO₂": {"valence": 0.0, "conduction": 5.32}, "amorphous Al₂O₃": {"valence": -0.11, "conduction": 6.01}}, "r²SCAN": {"amorphous HfO₂": {"valence": 0.0, "conduction": 4.44}, "amorphous Al₂O₃": {"valence": -0.11, "conduction": 4.27}}}, "lowest held charges as the Fermi level rises through the gap of amorphous HfO₂": {"HSE06": ["+2", "−2"], "HISS": ["+2", "−2"], "TASK": ["+2", "−2"], "r²SCAN": ["+2", "−2"]}, "charge_transition_levels": [{"charges": "+2/+1", "eV": {"HSE06": 5.55, "HISS": 6.25, "TASK": 5.27, "r²SCAN": 4.67}, "against amorphous HfO₂": {"in the gap": ["HSE06", "HISS", "TASK"], "over the conduction edge": ["r²SCAN"]}, "in_HSE06": {"both_charges_can_be_the_lowest": false, "mass_weighted_distortion_angstrom_root_u": 19.1, "note": "The two charges differ in their bonds, so the distortion and any relaxation energy include that rebonding, which may have a barrier.", "from the edges of amorphous HfO₂, eV": {"over_valence": 5.55, "under_conduction": 0.0}, "from the edges of amorphous Al₂O₃, eV": {"over_valence": 5.71, "under_conduction": -0.28}, "at the fixed atoms of charge +1": {"vertical_level_eV": 2.08}, "eV in a cell of twice the area": 5.5}}, {"charges": "+2/−2", "eV": {"HSE06": 4.6, "HISS": 5.26, "TASK": 4.25, "r²SCAN": 3.79}, "against amorphous HfO₂": {"in the gap": ["HSE06", "HISS", "TASK", "r²SCAN"]}, "in_HSE06": {"both_charges_can_be_the_lowest": true, "mass_weighted_distortion_angstrom_root_u": 30.4, "note": "The two charges differ in their bonds, so the distortion and any relaxation energy include that rebonding, which may have a barrier.", "from the edges of amorphous HfO₂, eV": {"over_valence": 4.6, "under_conduction": 0.95}, "from the edges of amorphous Al₂O₃, eV": {"over_valence": 4.76, "under_conduction": 0.68}, "eV in a cell of twice the area": 4.58}}, {"charges": "+1/0", "eV": {"HSE06": 3.94, "HISS": 4.5, "TASK": 3.71, "r²SCAN": 3.24}, "against amorphous HfO₂": {"in the gap": ["HSE06", "HISS", "TASK", "r²SCAN"]}, "in_HSE06": {"both_charges_can_be_the_lowest": false, "mass_weighted_distortion_angstrom_root_u": 5.0, "from the edges of amorphous HfO₂, eV": {"over_valence": 3.94, "under_conduction": 1.61}, "from the edges of amorphous Al₂O₃, eV": {"over_valence": 4.1, "under_conduction": 1.33}, "at the fixed atoms of charge +1": {"vertical_level_eV": 5.03, "relaxation_energy_eV": 1.09}, "at the fixed atoms of charge 0": {"vertical_level_eV": 2.76, "relaxation_energy_eV": 1.18}, "eV in a cell of twice the area": 3.96}}, {"charges": "0/−1", "eV": {"HSE06": 4.45, "HISS": 5.22, "TASK": 3.84, "r²SCAN": 3.51}, "against amorphous HfO₂": {"in the gap": ["HSE06", "HISS", "TASK", "r²SCAN"]}, "in_HSE06": {"both_charges_can_be_the_lowest": false, "mass_weighted_distortion_angstrom_root_u": 19.2, "note": "The two charges differ in their bonds, so the distortion and any relaxation energy include that rebonding, which may have a barrier.", "from the edges of amorphous HfO₂, eV": {"over_valence": 4.45, "under_conduction": 1.1}, "from the edges of amorphous Al₂O₃, eV": {"over_valence": 4.61, "under_conduction": 0.82}, "at the fixed atoms of charge 0": {"vertical_level_eV": 5.64}, "at the fixed atoms of charge −1": {"vertical_level_eV": 3.27}, "eV in a cell of twice the area": 4.31}}, {"charges": "−1/−2", "eV": {"HSE06": 4.45, "HISS": 5.06, "TASK": 4.2, "r²SCAN": 3.74}, "against amorphous HfO₂": {"in the gap": ["HSE06", "HISS", "TASK", "r²SCAN"]}, "in_HSE06": {"both_charges_can_be_the_lowest": false, "from the edges of amorphous HfO₂, eV": {"over_valence": 4.45, "under_conduction": 1.1}, "from the edges of amorphous Al₂O₃, eV": {"over_valence": 4.61, "under_conduction": 0.83}, "at the fixed atoms of charge −1": {"vertical_level_eV": 5.39, "relaxation_energy_eV": 0.94}, "at the fixed atoms of charge −2": {"vertical_level_eV": 3.55, "relaxation_energy_eV": 0.9}, "eV in a cell of twice the area": 4.55}}], "U = E(q+1) + E(q−1) − 2E(q), in eV, by q": {"0": {"HSE06": 0.51, "HISS": 0.72, "TASK": 0.13, "r²SCAN": 0.27}, "−1": {"HSE06": 0.0, "HISS": -0.15, "TASK": 0.36, "r²SCAN": 0.24}}, "charge_states": [{"charge": "+2", "formation_energy_eV": {"HSE06": -3.01, "HISS": -3.9, "r²SCAN": -1.15}, "in_HSE06": {"net_spin_moment_mu_B": 0, "atoms": [{"atom": "Hf2", "bonds_angstrom": {"O226": 2.001, "O210": 2.004, "O247": 2.014, "O50": 2.057, "O221": 2.117}, "iao_charge": 1.61, "iao_charge_in_the_clean_stack": 1.58}, {"atom": "Hf24", "bonds_angstrom": {"O242": 2.024, "O94": 2.036, "O64": 2.067, "O106": 2.101, "O210": 2.133, "O238": 2.153}, "iao_charge": 1.61, "iao_charge_in_the_clean_stack": 1.6}, {"atom": "Hf12", "bonds_angstrom": {"O53": 2.059, "O104": 2.073, "O64": 2.145, "O50": 2.153, "O210": 2.173, "O93": 2.248, "O54": 2.404}, "iao_charge": 1.58, "iao_charge_in_the_clean_stack": 1.56}, {"atom": "Hf15", "bonds_angstrom": {"O103": 1.976, "O44": 1.99, "O179": 1.998, "O221": 2.077, "O226": 2.169}, "iao_charge": 1.59, "iao_charge_in_the_clean_stack": 1.58}, {"atom": "O50", "bonds_angstrom": {"Hf2": 2.057, "Hf17": 2.119, "Hf12": 2.153}, "bond_angles_degrees": [101.1, 118.0, 138.0], "iao_charge": -0.78, "iao_charge_in_the_clean_stack": -0.83}, {"atom": "Hf17", "bonds_angstrom": {"O197": 2.008, "O201": 2.047, "O85": 2.065, "O50": 2.119, "O81": 2.227, "O93": 2.352}, "iao_charge": 1.67, "iao_charge_in_the_clean_stack": 1.66}, {"atom": "O210", "bonds_angstrom": {"Hf2": 2.004, "Hf24": 2.133, "Hf12": 2.173}, "bond_angles_degrees": [102.2, 105.4, 125.7], "iao_charge": -0.78, "iao_charge_in_the_clean_stack": -0.76}, {"atom": "Hf40", "bonds_angstrom": {"O90": 2.054, "O104": 2.054, "O89": 2.077, "O47": 2.102, "O179": 2.201, "O111": 2.243, "O226": 2.729}, "iao_charge": 1.58, "iao_charge_in_the_clean_stack": 1.58}], "distances_across_the_defect_angstrom": {"Hf2–Hf12": 3.25, "Hf24–Hf12": 3.43, "Hf2–Hf24": 3.68}, "new_bonds_angstrom": {"Hf8–O90": 2.28, "Hf12–O50": 2.15, "Hf24–O210": 2.13, "Hf40–O111": 2.24}, "broken_bonds_angstrom": {"Hf15–O50": 3.78, "Hf17–O210": 4.64, "Hf40–O50": 4.17}, "largest_move_of_a_host_atom_angstrom": {"within 5 Å": 2.53, "beyond": 0.5}, "included_correction_for_periodic_images_eV": 0.16, "near_atoms_angstrom": {"O210": [0.02, 0.05, 0.06], "Hf2": [-1.07, -1.42, 0.87], "Hf12": [-1.5, 1.45, -0.59], "Hf24": [1.48, 1.22, 1.09], "O50": [-2.36, 0.19, 0.93], "O64": [0.04, 2.55, 0.42], "O106": [2.69, 0.82, -0.58], "O54": [0.1, 1.61, -2.38], "O247": [0.46, -1.96, 2.06], "O104": [-2.09, 0.25, -2.17], "O226": [-1.77, -2.41, -0.72], "O238": [2.65, -0.53, 1.51], "O242": [1.06, 0.66, 2.99], "Hf9": [2.16, 1.38, -2.38], "Al134": [1.77, -1.1, 2.99], "Hf29": [3.69, -1.12, -0.11], "O118": [2.62, -2.92, -0.46], "O221": [-2.69, -2.39, 1.84], "O53": [-1.88, 3.33, -1.34], "O93": [-3.66, 1.97, -0.23], "O94": [2.44, 2.88, 1.77], "Hf40": [-3.12, -1.39, -2.86], "Hf17": [-4.33, 0.6, 1.57], "Hf15": [-3.51, -3.34, 0.18], "O90": [-1.87, -2.93, -3.4], "O81": [-3.69, 1.99, 3.19], "O179": [-4.22, -2.83, -1.62], "O111": [-2.6, -0.3, -4.75], "O85": [5.46, 0.06, -0.02], "O103": [-2.52, -4.94, -0.42], "O201": [-4.71, -0.96, 2.83], "O47": [-4.88, -0.25, -2.73], "O197": [5.1, 1.72, 2.14], "O89": [-4.39, -2.44, -4.12], "O44": [-4.89, -4.74, 0.51]}}, "change of HSE06's formation energy in a cell of twice the area, eV": 0.03}, {"charge": "+1", "formation_energy_eV": {"HSE06": 2.55, "HISS": 2.35, "r²SCAN": 3.52}, "in_HSE06": {"net_spin_moment_mu_B": 1, "atoms": [{"atom": "Hf2", "bonds_angstrom": {"O210": 2.005, "O226": 2.007, "O221": 2.019, "O247": 2.067, "O50": 2.456}, "iao_charge": 1.43, "iao_charge_in_the_clean_stack": 1.58}, {"atom": "Hf24", "bonds_angstrom": {"O94": 1.977, "O242": 2.011, "O64": 2.023, "O106": 2.071, "O238": 2.095}, "iao_charge": 1.49, "iao_charge_in_the_clean_stack": 1.6}, {"atom": "Hf12", "bonds_angstrom": {"O53": 1.999, "O104": 2.062, "O64": 2.126, "O210": 2.13, "O93": 2.178, "O54": 2.311}, "iao_charge": 1.43, "iao_charge_in_the_clean_stack": 1.56}], "distances_across_the_defect_angstrom": {"Hf2–Hf12": 3.28, "Hf24–Hf12": 3.63, "Hf2–Hf24": 3.87}, "largest_move_of_a_host_atom_angstrom": {"within 5 Å": 0.17, "beyond": 0.09}, "hirshfeld_spins": {"Hf2": 0.3, "Hf12": 0.2, "Hf24": 0.2}, "hyperfine_couplings_MHz": [{"atom": "Hf2", "isotope": "Hf-177", "isotropic": 185.9, "principal_values": [166.6, 170.6, 220.6]}, {"atom": "Hf24", "isotope": "Hf-177", "isotropic": 90.9, "principal_values": [81.8, 83.8, 107.1]}, {"atom": "Hf12", "isotope": "Hf-177", "isotropic": 32.0, "principal_values": [22.1, 23.0, 51.1]}, {"atom": "O221", "isotope": "O-17", "isotropic": -22.8, "principal_values": [-30.2, -19.1, -19.0]}], "localised_orbitals": [{"eV": 2.62, "spin": "up", "filling": 1.0, "share_on_the_near_atoms": 0.88, "largest_shares": {"Hf2": 0.25, "Hf24": 0.15, "Hf12": 0.14, "O210": 0.08}}, {"eV": 4.68, "spin": "down", "filling": 0.0, "share_on_the_near_atoms": 0.83, "largest_shares": {"Hf2": 0.2, "Hf24": 0.16, "Hf12": 0.14, "O210": 0.06}}, {"eV": 5.26, "spin": "up", "filling": 0.0, "share_on_the_near_atoms": 0.69, "largest_shares": {"Hf2": 0.28, "Hf24": 0.11, "O226": 0.05, "Hf12": 0.05}}], "included_correction_for_periodic_images_eV": 0.06, "near_atoms_angstrom": {"Hf2": [-1.31, -1.36, 0.89], "Hf12": [-1.56, 1.52, -0.66], "Hf24": [1.56, 1.21, 1.15], "O210": [-2.04, 0.49, 1.14], "O64": [0.06, 2.36, 0.42], "O106": [2.46, 0.69, -0.64], "O247": [0.37, -1.95, 1.94], "O54": [0.06, 1.65, -2.3], "O104": [-2.1, 0.23, -2.18], "O238": [2.61, -0.57, 1.51], "O226": [-1.66, -2.55, -0.69], "O242": [1.06, 0.64, 3.01], "Hf9": [2.11, 1.37, -2.43], "Al134": [1.7, -1.14, 2.97], "O50": [-3.57, -1.14, -0.04], "Hf29": [3.63, -1.14, -0.14], "O118": [2.58, -2.97, -0.46], "O221": [-2.56, -2.5, 2.0], "O53": [-1.96, 3.35, -1.35], "O93": [-3.67, 1.87, -0.25], "O94": [2.47, 2.85, 1.77]}}, "change of HSE06's formation energy in a cell of twice the area, eV": -0.02}, {"charge": "0", "formation_energy_eV": {"HSE06": 6.49, "HISS": 6.85, "r²SCAN": 6.76}, "in_HSE06": {"net_spin_moment_mu_B": 0, "atoms": [{"atom": "Hf2", "bonds_angstrom": {"O226": 2.0, "O247": 2.019, "O210": 2.038, "O221": 2.106, "Hf24": 3.583}, "iao_charge": 1.34, "iao_charge_in_the_clean_stack": 1.58}, {"atom": "Hf24", "bonds_angstrom": {"O64": 2.033, "O242": 2.037, "O106": 2.056, "O94": 2.085, "O238": 2.091, "Hf2": 3.583}, "iao_charge": 1.34, "iao_charge_in_the_clean_stack": 1.6}, {"atom": "Hf12", "bonds_angstrom": {"O53": 2.067, "O104": 2.076, "O64": 2.12, "O210": 2.125, "O93": 2.23, "O54": 2.347}, "iao_charge": 1.35, "iao_charge_in_the_clean_stack": 1.56}, {"atom": "O50", "bonds_angstrom": {"Hf15": 2.067, "Hf17": 2.219, "Hf40": 2.256}, "bond_angles_degrees": [94.1, 123.7, 141.9], "iao_charge": -0.82, "iao_charge_in_the_clean_stack": -0.83}], "distances_across_the_defect_angstrom": {"Hf2–Hf12": 3.18, "Hf24–Hf12": 3.46, "Hf2–Hf24": 3.58}, "broken_bonds_angstrom": {"Hf2–O50": 2.83}, "largest_move_of_a_host_atom_angstrom": {"within 5 Å": 0.2, "beyond": 0.11}, "localised_orbitals": [{"eV": 3.21, "spin": "both", "filling": 1.0, "share_on_the_near_atoms": 0.89, "largest_shares": {"Hf2": 0.27, "Hf24": 0.2, "Hf12": 0.16, "O210": 0.06}}, {"eV": 5.56, "spin": "both", "filling": 0.0, "share_on_the_near_atoms": 0.7, "largest_shares": {"Hf2": 0.29, "Hf24": 0.1, "Hf12": 0.08, "O226": 0.05}}], "included_correction_for_periodic_images_eV": 0.0, "near_atoms_angstrom": {"Hf2": [-1.11, -1.34, 0.9], "Hf24": [1.48, 1.13, 1.09], "Hf12": [-1.52, 1.42, -0.61], "O64": [0.08, 2.41, 0.38], "O210": [-2.16, 0.39, 1.13], "O106": [2.5, 0.71, -0.64], "O54": [0.07, 1.63, -2.33], "O247": [0.43, -2.01, 2.02], "O238": [2.6, -0.59, 1.51], "O104": [-2.12, 0.23, -2.2], "O226": [-1.6, -2.55, -0.62], "O242": [1.08, 0.62, 3.03], "Hf9": [2.1, 1.36, -2.43], "Al134": [1.73, -1.14, 3.0], "Hf29": [3.61, -1.14, -0.14], "O50": [-3.72, -1.17, -0.2], "O118": [2.58, -3.0, -0.46], "O221": [-2.58, -2.41, 1.97], "O53": [-1.92, 3.31, -1.35], "O93": [-3.68, 1.86, -0.27], "O94": [2.44, 2.85, 1.77], "Hf40": [-3.32, -1.48, -2.4], "Hf17": [-4.29, 0.39, 1.27], "Hf15": [-3.57, -3.18, 0.26]}}, "change of HSE06's formation energy in a cell of twice the area, eV": 0.0, "higher_forms_without_the_electronic_search": {"HSE06": [{"eV_higher": 0.19, "net_spin_moment_mu_B": 0, "new_bonds_angstrom": {"Hf12–O117": 2.17, "Hf22–O83": 2.04, "Hf22–O94": 2.24, "Hf33–O53": 2.41}, "broken_bonds_angstrom": {"Hf22–O117": 3.11}}], "r²SCAN": [{"eV_higher": 0.04, "net_spin_moment_mu_B": 0, "new_bonds_angstrom": {"Hf12–O117": 2.18, "Hf22–O83": 2.04, "Hf22–O94": 2.24, "Hf33–O53": 2.42}, "broken_bonds_angstrom": {"Hf22–O117": 3.06}}]}}, {"charge": "−1", "formation_energy_eV": {"HSE06": 10.94, "HISS": 12.06, "r²SCAN": 10.27}, "in_HSE06": {"net_spin_moment_mu_B": 1, "atoms": [{"atom": "Hf2", "bonds_angstrom": {"O226": 2.005, "O210": 2.017, "O221": 2.049, "O247": 2.095, "O50": 2.457}, "iao_charge": 1.47, "iao_charge_in_the_clean_stack": 1.58}, {"atom": "Hf24", "bonds_angstrom": {"O64": 2.037, "O106": 2.075, "O238": 2.101, "O242": 2.104, "O94": 2.16}, "iao_charge": 1.15, "iao_charge_in_the_clean_stack": 1.6}, {"atom": "Hf12", "bonds_angstrom": {"O53": 2.016, "O64": 2.077, "O210": 2.147, "O117": 2.178, "O93": 2.228, "O104": 2.355, "O54": 2.488}, "iao_charge": 1.49, "iao_charge_in_the_clean_stack": 1.56}, {"atom": "Hf22", "bonds_angstrom": {"O41": 2.022, "O83": 2.03, "O64": 2.064, "O244": 2.075, "O82": 2.151, "O94": 2.235}, "iao_charge": 1.57, "iao_charge_in_the_clean_stack": 1.63}, {"atom": "O117", "bonds_angstrom": {"Al148": 1.8, "Hf27": 2.155, "Hf12": 2.178}, "bond_angles_degrees": [93.2, 101.1, 136.1], "iao_charge": -0.86, "iao_charge_in_the_clean_stack": -0.79}], "distances_across_the_defect_angstrom": {"Hf2–Hf12": 3.42, "Hf24–Hf12": 3.67, "Hf2–Hf24": 3.9}, "new_bonds_angstrom": {"Hf12–O117": 2.18, "Hf22–O83": 2.03, "Hf22–O94": 2.24, "Hf33–O53": 2.46}, "broken_bonds_angstrom": {"Hf22–O117": 3.2}, "largest_move_of_a_host_atom_angstrom": {"within 5 Å": 1.13, "beyond": 0.44}, "hirshfeld_spins": {"Hf2": 0.3, "Hf24": 0.16, "Hf12": 0.16, "Hf9": 0.07}, "hyperfine_couplings_MHz": [{"atom": "Hf2", "isotope": "Hf-177", "isotropic": 220.9, "principal_values": [202.1, 207.4, 253.1]}, {"atom": "Hf24", "isotope": "Hf-177", "isotropic": 31.3, "principal_values": [22.4, 28.7, 42.9]}, {"atom": "Hf9", "isotope": "Hf-177", "isotropic": 25.4, "principal_values": [22.3, 23.9, 29.9]}, {"atom": "O64", "isotope": "O-17", "isotropic": -10.6, "principal_values": [-18.6, -7.3, -6.0]}], "localised_orbitals": [{"eV": 3.0, "spin": "up", "filling": 1.0, "share_on_the_near_atoms": 0.7, "largest_shares": {"Hf24": 0.24, "Hf2": 0.13, "Hf39": 0.06, "O106": 0.06}}, {"eV": 3.32, "spin": "down", "filling": 1.0, "share_on_the_near_atoms": 0.47, "largest_shares": {"Hf24": 0.24, "Hf39": 0.16, "Hf9": 0.1, "O94": 0.07}}, {"eV": 3.61, "spin": "up", "filling": 1.0, "share_on_the_near_atoms": 0.62, "largest_shares": {"Hf2": 0.13, "Hf24": 0.12, "Hf9": 0.1, "Hf19": 0.07}}, {"eV": 5.1, "spin": "down", "filling": 0.0, "share_on_the_near_atoms": 0.68, "largest_shares": {"Hf24": 0.2, "Hf2": 0.12, "Hf12": 0.08, "O64": 0.06}}, {"eV": 5.54, "spin": "up", "filling": 0.0, "share_on_the_near_atoms": 0.55, "largest_shares": {"Hf24": 0.16, "Hf2": 0.14, "Hf39": 0.07, "Hf12": 0.05}}, {"eV": 5.93, "spin": "down", "filling": 0.0, "share_on_the_near_atoms": 0.4, "largest_shares": {"Hf2": 0.11, "Hf24": 0.07, "Hf12": 0.06, "Hf39": 0.06}}], "included_correction_for_periodic_images_eV": 0.02, "near_atoms_angstrom": {"Hf2": [-1.27, -1.31, 0.84], "O106": [2.08, 0.12, -0.76], "Hf24": [1.73, 1.17, 0.99], "O210": [-2.12, 0.49, 1.16], "O64": [0.22, 2.43, 0.43], "Hf12": [-1.6, 1.87, -0.4], "O247": [0.41, -1.96, 1.9], "O54": [0.07, 1.75, -2.25], "O104": [-2.09, 0.25, -2.04], "O226": [-1.6, -2.64, -0.63], "O238": [2.76, -0.57, 1.55], "O242": [1.21, 0.69, 2.97], "Hf9": [2.13, 1.38, -2.3], "Al134": [1.74, -1.09, 2.93], "O50": [-3.56, -1.19, -0.06], "Hf29": [3.6, -1.21, -0.19], "O118": [2.59, -3.01, -0.47], "O221": [-2.49, -2.48, 2.0], "O117": [-2.15, 3.49, 0.94], "O93": [-3.82, 1.84, -0.22], "O94": [2.34, 3.06, 1.84], "O53": [-2.26, 3.32, -1.63], "Hf22": [0.92, 4.35, 0.7], "O82": [0.12, -4.65, 0.67], "O41": [0.18, 4.63, -1.16], "Al148": [-2.98, 3.63, 2.53], "O244": [0.74, 4.76, 2.72], "O83": [2.7, 4.91, -0.09], "Hf27": [-3.68, 4.22, -0.39]}}, "change of HSE06's formation energy in a cell of twice the area, eV": -0.15, "higher_forms_without_the_electronic_search": {"r²SCAN": [{"eV_higher": 0.28, "net_spin_moment_mu_B": 1, "new_bonds_angstrom": {"Hf22–O94": 2.52}}, {"eV_higher": 0.64, "net_spin_moment_mu_B": 1}]}}, {"charge": "−2", "formation_energy_eV": {"HSE06": 15.4, "HISS": 17.13, "r²SCAN": 14.01}, "in_HSE06": {"net_spin_moment_mu_B": 0, "atoms": [{"atom": "Hf2", "bonds_angstrom": {"O226": 2.008, "O210": 2.042, "O247": 2.049, "O221": 2.134, "O50": 2.786, "Hf24": 3.556}, "iao_charge": 1.4, "iao_charge_in_the_clean_stack": 1.58}, {"atom": "Hf24", "bonds_angstrom": {"O64": 2.045, "O106": 2.072, "O238": 2.108, "O242": 2.118, "O94": 2.302, "Hf2": 3.556}, "iao_charge": 1.06, "iao_charge_in_the_clean_stack": 1.6}, {"atom": "Hf12", "bonds_angstrom": {"O64": 2.041, "O53": 2.07, "O210": 2.134, "O117": 2.172, "O93": 2.239, "O104": 2.415, "O54": 2.609}, "iao_charge": 1.41, "iao_charge_in_the_clean_stack": 1.56}, {"atom": "Hf22", "bonds_angstrom": {"O64": 2.014, "O83": 2.026, "O41": 2.033, "O244": 2.098, "O82": 2.16, "O94": 2.205}, "iao_charge": 1.52, "iao_charge_in_the_clean_stack": 1.63}, {"atom": "O117", "bonds_angstrom": {"Al148": 1.783, "Hf27": 2.128, "Hf12": 2.172}, "bond_angles_degrees": [94.2, 103.1, 136.2], "iao_charge": -0.85, "iao_charge_in_the_clean_stack": -0.79}], "distances_across_the_defect_angstrom": {"Hf2–Hf12": 3.31, "Hf24–Hf12": 3.45, "Hf2–Hf24": 3.56}, "new_bonds_angstrom": {"Hf12–O117": 2.17, "Hf21–O250": 2.63, "Hf22–O83": 2.03, "Hf22–O94": 2.2, "Hf33–O53": 2.5}, "broken_bonds_angstrom": {"Hf22–O117": 3.31}, "largest_move_of_a_host_atom_angstrom": {"within 5 Å": 1.19, "beyond": 0.42}, "localised_orbitals": [{"eV": 3.32, "spin": "both", "filling": 1.0, "share_on_the_near_atoms": 0.67, "largest_shares": {"Hf24": 0.25, "Hf2": 0.12, "Hf9": 0.07, "Hf39": 0.06}}, {"eV": 3.91, "spin": "both", "filling": 1.0, "share_on_the_near_atoms": 0.63, "largest_shares": {"Hf2": 0.14, "Hf24": 0.14, "Hf9": 0.1, "Hf12": 0.08}}], "included_correction_for_periodic_images_eV": 0.15, "near_atoms_angstrom": {"Hf2": [-1.13, -1.27, 0.85], "Hf24": [1.54, 1.08, 0.93], "O106": [2.08, 0.1, -0.81], "Hf12": [-1.6, 1.8, -0.3], "O64": [0.14, 2.51, 0.49], "O210": [-2.24, 0.41, 1.19], "O247": [0.43, -2.02, 1.95], "O54": [0.11, 1.74, -2.27], "O104": [-2.13, 0.23, -2.06], "O226": [-1.54, -2.63, -0.57], "O238": [2.7, -0.57, 1.53], "O242": [1.15, 0.67, 2.97], "Hf9": [2.15, 1.4, -2.32], "Al134": [1.74, -1.1, 2.95], "Hf29": [3.57, -1.2, -0.19], "O50": [-3.72, -1.22, -0.17], "O118": [2.57, -3.02, -0.47], "O221": [-2.53, -2.42, 1.98], "O117": [-2.2, 3.45, 0.98], "O93": [-3.84, 1.81, -0.22], "O94": [2.35, 3.04, 1.82], "O53": [-2.23, 3.28, -1.6], "Hf22": [0.98, 4.33, 0.68], "O82": [0.14, -4.68, 0.68], "O41": [0.25, 4.65, -1.19], "Al148": [-3.0, 3.63, 2.56], "O244": [0.77, 4.78, 2.72], "Hf27": [-3.65, 4.19, -0.39], "O83": [2.75, 4.95, -0.09]}}, "change of HSE06's formation energy in a cell of twice the area, eV": -0.05, "higher_forms_without_the_electronic_search": {"r²SCAN": [{"eV_higher": 0.47, "net_spin_moment_mu_B": 0, "new_bonds_angstrom": {"Hf22–O83": 2.71, "Hf22–O94": 2.39}, "broken_bonds_angstrom": {"Hf2–O50": 2.96}}, {"eV_higher": 0.67, "net_spin_moment_mu_B": 0, "new_bonds_angstrom": {"Hf19–O106": 2.59, "Hf22–O94": 2.38, "Hf39–O106": 2.17, "Al131–O244": 2.27}, "broken_bonds_angstrom": {"Hf2–O50": 2.96, "Hf29–O106": 3.47}}, {"eV_higher": 0.79, "net_spin_moment_mu_B": 2, "new_bonds_angstrom": {"Hf22–O94": 2.41}}, {"eV_higher": 1.51, "net_spin_moment_mu_B": 0, "new_bonds_angstrom": {"Hf2–O100": 2.38, "Hf2–O242": 2.26, "Hf21–O250": 2.75}, "broken_bonds_angstrom": {"Hf2–O50": 3.56, "Hf2–O226": 3.58}}]}}], "to_add_to_HSE06's_formation_energies_eV": {"with O from amorphous HfO₂ that is in equilibrium with the element Hf": -5.2}, "agreement_of_the_functionals": {"formation_energies_of_one_sign": "5 of 5"}, "run_times": ["r²SCAN relaxation in our DFT code, 17 runs (249 to 250 atoms): 68 to 1,195 s each on 16 vCPUs (AMD EPYC, Intel Xeon, Intel Xeon 6975P-C).", "search of the defect's forms with the learned potential PET-MAD, 2 runs (249 atoms): 397 to 471 s each on 16 vCPUs (Intel Xeon).", "r²SCAN single point with a search for lower states in our DFT code, 4 runs (249 to 250 atoms): 233 to 699 s each on 16 vCPUs (AMD EPYC, Intel Xeon, Intel Xeon 6975P-C).", "r²SCAN rough single points on the proposed forms in our DFT code (249 atoms): 40 s on 16 vCPUs (AMD EPYC).", "relaxations with a learned potential, and not DFT, 9 runs (249 atoms): 6 to 16 s each on one shared H100.", "r²SCAN relaxation in our DFT code (249 atoms): 15 s on one H100.", "r²SCAN single point with a search for lower states in our DFT code, 4 runs (249 atoms): 19 to 53 s each on one H100.", "HSE06 relaxation in our DFT code, 5 runs (249 to 250 atoms): 497 to 881 s each on 16 vCPUs (AMD EPYC, AMD EPYC 9755).", "HSE06 single point with a search for lower states in our DFT code (250 atoms): 50 s on one H200.", "HSE06 relaxation in our DFT code, 2 runs (249 atoms): 523 to 1,096 s each on 32 vCPUs (AMD EPYC, Intel Xeon).", "HSE06 single point with a search for lower states in our DFT code, 12 runs (249 atoms): 1,094 to 5,717 s each on 32 vCPUs (AMD EPYC, Intel Xeon).", "HISS single point with a search for lower states in our DFT code, 5 runs (249 atoms): 1,111 to 2,018 s each on 32 vCPUs (AMD EPYC, Intel Xeon).", "HISS single point with a search for lower states in our DFT code (250 atoms): 88 s on one H200.", "TASK single point with a search for lower states in our DFT code, 6 runs (249 to 250 atoms): 205 to 854 s each on 16 vCPUs (AMD EPYC, Intel Xeon).", "HSE06 relaxation in our DFT code (500 atoms): 27 s on one H200.", "HSE06 relaxation in our DFT code, 5 runs (499 atoms): 54 to 133 s each on one H100."]}